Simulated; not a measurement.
{"formula": "Tm2ZnS4", "space_group": "Pnma", "property": "band gap under pressure", "method": {"name": "r²SCAN, from cells of slightly less and more volume with the shape and atoms relaxed, at 0 K", "program": "our DFT code", "known_error": "In our tests of r²SCAN on nine mostly stiff crystals without moments, the gap's dE/d ln V was on average 1.0 eV from the measured one and its dE/dP 7 meV per GPa, though a soft crystal's error per GPa can be many times that; none of those tests used our PAW files with 4f in the core."}, "notes": ["With 4f held in the core, the band edges are those of the other electrons, and the real crystal may have a 4f level between them.", "The remaining notes are on the crystal's structure and ground state.", "Tm is calculated as trivalent, with its 4f electrons held in the core, so their moment and levels are left out. Its PAW file is pslibrary's, regenerated with an added f projector that was set by agreement with VASP.", "Tm's empty 4f level may really lie below the conduction band, and narrow the gap.", "The gap in r²SCAN is usually too narrow, unless a real 4f level lies inside it."], "caution": "The crystal's structure or ground state is in some doubt; see the notes after the results.", "values": {"gap_slope_with_pressure_meV_per_GPa": -25.5, "gap_slope_with_log_volume_eV": 1.9, "least_direct_gap_slope_with_log_volume_eV": 1.9, "hydrostatic_bulk_modulus_GPa": 74.7}, "structure": {"cell": {"a": 13.311, "b": 7.748, "c": 6.253}, "sites": [["Tm", "4a", 0, 0, 0], ["Tm", "4c", 0.2345, 0.25, 0.4962], ["Zn", "4c", 0.4084, 0.25, 0.912], ["S", "4c", 0.0707, 0.25, 0.7442], ["S", "4c", 0.4099, 0.25, 0.2761], ["S", "8d", 0.1681, 0.5121, 0.2436]], "relaxed_in": "r²SCAN", "starting_structure": "a measured one from the Crystallography Open Database"}, "ground_state": {"method": "r²SCAN", "program": "our DFT code", "energy_above_hull_meV_per_atom": 10, "band_gap_eV": 2.78, "magnetic_order_without_4f_moments": "none"}, "notes_on_the_results": {"notes": ["With 2% less and more volume (steps of 0.02 in ln V), and the shape and atoms relaxed, the pressure changes by +1.56 and −1.43 GPa, which is a bulk modulus of 74.7 GPa. Each 1% of volume changes a by 0.38%, b by 0.35% and c by 0.27%.", "The r²SCAN gap changes by −40 meV when squeezed and by +36 meV when stretched, so dE/d ln V is 1.90 eV and dE/dP is −25.5 meV per GPa.", "The gap stays direct, so the least direct gap has nearly the same slope.", "The remaining notes are on the crystal's structure and ground state.", "Learned potentials relaxed some other structures of this formula and put them higher, and DFT didn't calculate them, so one may still be lower."]}, "run_times": {"this_property": ["Our DFT code, r²SCAN relaxation in a fixed cell, 6 runs (28 atoms, 72 k-points): from 18 s (1 step) to 44 s (4 steps) on 16 vCPUs (AMD EPYC), summing to 3.3 min.", "Our DFT code, r²SCAN single point with band energies, 3 runs (28 atoms, 18 k-points, bands at 33 k-points): 17 to 20 s each on 16 vCPUs (AMD EPYC), summing to 55 s.", "Together these used 68 vCPU-minutes."]}}